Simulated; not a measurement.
{"formula": "La2RhCuAs2O2", "space_group": "P-4m2", "property": "relaxed structure and formation energy", "method": {"name": "r²SCAN", "program": "dft", "known_error": "On compounds other than oxides and halides in our tests, it missed measured formation enthalpies by 0.06 eV per atom and volumes by 1.6% on average. Its competing phases and elements may have used any of our builds. Put on one zero, their energies agreed within 0.13 meV per atom in nine of ten, but about one magnetic run in fifty ended in another state."}, "notes": ["A learned potential took the relaxation's first steps, and DFT finished it. No distortion of lower symmetry was looked for, except any that an order of spins or orbitals brings, so the crystal may be unstable against one.", "The hull is built from a list of measured and predicted phases of these elements, in the same method. Most of those were relaxed by a learned potential and then loosely by DFT, which in a few left the potential's cell as it was.", "In our tests the cohesive energies of 22 transition metals missed by 0.4 eV per atom on average, and a compound carries its elements' errors in proportion.", "The states at the Fermi level are averaged over about 0.1 eV.", "A label such as O1 counts that element's sites, in the structure's order.", "Our list of phases has no other structure of this formula, so none was compared.", "r²SCAN binds monovalent Cu in oxides too weakly against divalent Cu and the metal, by about 0.1 eV for each Cu atom in our test against measurement. So it makes Cu₂O unstable against CuO and Cu, though the real one is stable."], "values": {"formation_energy_eV_per_atom": -2.024, "energy_above_hull_meV_per_atom": 27, "cohesive_energy_eV_per_atom": 5.6, "band_gap_eV": 0.0, "states_at_fermi_level_per_eV_per_atom": 0.39, "unenhanced_sommerfeld_coefficient_mJ_per_K2_per_mol_of_atoms": 0.93, "density_g_per_cm3": 7.13, "volume_Å3_per_atom": 18.22, "magnetic_order": "none", "dimensions_of_bonding": 3, "is_polar": false, "nearest_neighbours_Å": {"La–O": 2.39, "Cu–As": 2.43, "Rh–As": 2.43}, "neighbours": {"La": "4 O at 2.39 Å and 4 As at 3.43 Å", "Rh": "4 As at 2.43 Å and 4 Cu at 2.93 Å [RhAs₄ tetrahedron, angles 106 to 117°]", "Cu": "4 As at 2.43 Å and 4 Rh at 2.93 Å [CuAs₄ tetrahedron, angles 106 to 117°]", "As": "2 Rh at 2.43 Å, 2 Cu at 2.43 Å and 4 La at 3.43 Å", "O1": "4 La at 2.39 Å", "O2": "4 La at 2.39 Å"}, "shortest_distances_of_other_pairs_Å": {"La–Rh": 3.68, "La–Cu": 3.68, "La–La": 3.78}, "lowest_mixture_of_other_formulas": [{"formula": "LaCuAsO", "space_group": "P4/nmm", "share_of_atoms": 0.5, "formation_energy_eV_per_atom": -1.935, "structure_is_from": "OQMD"}, {"formula": "LaRhAsO", "space_group": "P4/nmm", "share_of_atoms": 0.5, "formation_energy_eV_per_atom": -2.168, "structure_is_from": "Alexandria"}], "energy_above_that_mixture_meV_per_atom": 27}, "structure": {"cell": {"a": 4.149, "c": 8.467}, "sites": [["La", "2g", 0, 0.5, 0.3595], ["Rh", "1a", 0, 0, 0], ["Cu", "1b", 0.5, 0.5, 0], ["As", "2g", 0, 0.5, 0.851], ["O", "1c", 0.5, 0.5, 0.5], ["O", "1d", 0, 0, 0.5]], "relaxed_in": "r²SCAN", "before_relaxation": {"source": "a calculated one from the Open Quantum Materials Database", "space_group": "P-4m2", "cell": {"a": 4.144, "c": 8.475}, "sites": [["La", "2g", 0, 0.5, 0.359], ["Rh", "1a", 0, 0, 0], ["Cu", "1b", 0.5, 0.5, 0], ["As", "2g", 0, 0.5, 0.8465], ["O", "1c", 0.5, 0.5, 0.5], ["O", "1d", 0, 0, 0.5]]}}, "notes_on_the_results": {"notes": ["Through its 4 As and 4 O, La shares faces with 4 La, edges with 4 La, 2 Rh and 2 Cu, and corners with 4 La, 4 Rh and 4 Cu. Through its 4 As, Rh shares edges with 4 La and 4 Cu, and corners with 8 La and 4 Rh (Rh–As–Rh 117°). Through its 4 As, Cu shares edges with 4 La and 4 Rh, and corners with 8 La and 4 Cu (Cu–As–Cu 117°).", "The formation energy is relative to double hcp La, fcc Rh, fcc Cu, black As (not its usual form) and O₂ molecules.", "No lower state came from starting with parallel or opposed spins."]}, "run_times": {"relaxation_and_ground_state": ["The learned potential PET-MAD, first guess at the structure, which DFT may not use (8 atoms): 11 s on 4 vCPUs (Intel Xeon).", "r²SCAN single point, 11 runs: from 13 s (8 atoms, 216 k-points, light settings) to 55 s (16 atoms, 147 k-points, spin-polarised, light settings) on 4 vCPUs (AMD EPYC), summing to 5.3 min.", "r²SCAN single point (16 atoms, 144 k-points, spin-polarised, light settings): 23 s on 16 vCPUs (AMD EPYC).", "r²SCAN relaxation (8 atoms, 294 k-points, 6 steps): 22 s on 4 vCPUs (AMD EPYC).", "r²SCAN single point with band energies (8 atoms, 294 k-points, bands at 160 k-points): 28 s on 4 vCPUs (AMD EPYC).", "Together these used 31 vCPU-minutes."]}}